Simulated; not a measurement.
{"formula": "Zr10Sn3Bi3", "space_group": "P-62m", "property": "electric field gradients and quadrupole couplings", "method": {"name": "r²SCAN", "program": "dft", "known_error": "In our tests on 74 crystals, 83 quadrupole couplings of various elements lay typically 10% from the measured ones, and within 25% four times in five, though small ones can be far off."}, "notes": ["The gradients are for atoms at rest. Vzz is the tensor's principal value of largest size. A coupling is the size of eQVzz/h, for the isotope's tabulated quadrupole moment Q (Stone, IAEA, INDC(NDS)-0833, 2021, and for Bi arXiv:2503.19488). A site's number counts its element's sites in the structure's order. The gradients are calculated with harder PAW data than usual, which can change the gradients at elements other than Bi by about a tenth.", "Spin–orbit coupling is left out, which can move the gradients at and beside Sn and Bi. In our tests it moved some heavy elements' by next to nothing, and Bi's in Bi₂Se₃ by over half."], "caution": "Some of these results are doubtful; see the notes after them.", "values": {"sites": {"Zr1": {"Vzz_1e21_V_per_m2": -6.43, "asymmetry": 0.04, "isotope": "91Zr", "quadrupole_coupling_size_MHz": 27.3, "highest_NQR_line_MHz": 8.2}, "Zr2": {"Vzz_1e21_V_per_m2": 3.1, "asymmetry": 0.16, "isotope": "91Zr", "quadrupole_coupling_size_MHz": 13.2, "highest_NQR_line_MHz": 3.94}, "Zr3": {"Vzz_1e21_V_per_m2": -1.26, "asymmetry": 0.0, "isotope": "91Zr", "quadrupole_coupling_size_MHz": 5.36, "highest_NQR_line_MHz": 1.61}, "Sn": {"Vzz_1e21_V_per_m2": 11.2, "asymmetry": 0.81}, "Bi": {"Vzz_1e21_V_per_m2": -23.7, "asymmetry": 0.7, "Vzz_axis": "at right angles to c", "isotope": "209Bi", "quadrupole_coupling_size_MHz": 242, "highest_NQR_line_MHz": 38.7}}}, "structure": {"cell": {"a": 8.596, "c": 5.822}, "sites": [["Zr", "3f", 0.2569, 0, 0], ["Zr", "3g", 0.7574, 0, 0.5], ["Zr", "4h", "1/3", "2/3", 0.245], ["Sn", "3f", 0.6162, 0, 0], ["Bi", "3g", 0.3941, 0, 0.5]], "relaxed_in": "r²SCAN", "starting_structure": "a calculated one from the Alexandria database"}, "ground_state": {"method": "r²SCAN", "program": "dft", "energy_above_hull_meV_per_atom": 8, "magnetic_order": "none"}, "notes_on_the_results": {"notes": ["By Löwdin's projections, Bi's p orbital along the axis of Vzz holds 1.25 electrons, and the two across it 1.19 each on average. These counts move charge from anions to cations, so they compare only between sites with like neighbours, and to about 0.03 electron. In our tests an imbalance of under 0.2 electron followed the gradient poorly.", "At Zr1, Zr2, Zr3 and Sn, a coarser mesh of k-points may change the gradient by up to a quarter, or by 0.04 × 10²¹ V/m² where it is small.", "Where the asymmetry is near 1, Vzz's sign and axis say little."]}, "run_times": {"this_property": ["r²SCAN single point with electric field gradients (16 atoms, 704 k-points, 800 eV cutoff): 81 s on 16 vCPUs (AMD EPYC).", "r²SCAN single point with electric field gradients (16 atoms, 324 k-points, 800 eV cutoff): 3.1 min on 4 vCPUs (AMD EPYC).", "r²SCAN single point (16 atoms, 324 k-points): 1.7 min on 4 vCPUs (Intel Xeon).", "Together these used 41 vCPU-minutes."]}}